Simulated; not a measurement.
{"step": "MoO(OH)I2* → MoOI2* + OH*", "face": "Mo(111)", "about": "Part of a network of reactions for the thermal atomic layer deposition of Mo on itself. The slab was cut from the crystal at rev-vdW-DF2's lattice (a = 3.149 Å), and is 9.7 Å thick, with its lowest 50% of atoms held. In rev-vdW-DF2 its surface energy is 8% above that of the lowest face that was tried, (110). In rev-vdW-DF2's tests of this slab with Cl, CO and an adatom, a finer k-mesh than the energies' moved an energy of adsorption by up to 0.03 eV (1.5%), a wider cell (where the site was the same) by 0.010 eV (0.6%), and more held layers by 0.06 eV (3.7%), where the percentages are of those energies' mean size.", "method": "Plane-wave PAW DFT in our DFT code. rev-vdW-DF2 made the structures and vibrations, from starts that learned potentials proposed, and r²SCAN+rVV10, optB88-vdW and RPBE are single points on those structures. optB88-vdW is close kin to rev-vdW-DF2, so their agreement shows little, and RPBE has no dispersion, so it binds large fragments too weakly. A star marks what is adsorbed. Each fragment is alone in its cell on a clean face, where a film that grows is crowded and rough. Energies are electronic, with no zero-point energy unless they say so. The slab is Mo84, with its lowest 42 atoms held, in a cell of 1.20 nm² by 25 Å, with a dipole correction. Its k-mesh is 2×2 shifted for structures and 3×3 shifted for energies, which are extrapolated from a Gaussian smearing of 0.2 eV. Each energy had a search for lower electronic states. rev-vdW-DF2's also tested for a magnet, and the other methods have spin only where it found one. Wavenumbers are with the slab held still, so by the reduced mass the stretch of a bond to one of its atoms is too low, by up to about half where that atom is much the lighter. Reactants and products are each at their lowest found, and apart, from runs that aren't among those timed here. Atoms count as bonded within 1.22 times the sum of their covalent radii plus 0.1 Å, and hollows of different stacking aren't told apart.", "search": "The learned potential PET-MAD began 18 scans and 40 guesses with the bonds half made, and refined the lowest, which it also tried at 24 other places. Another learned potential climbed from 32 copies of the lowest tops. A second search began from a low pose of MoO(OH)I2* that DFT had relaxed, and DFT also tried pulling that apart. DFT tried 3 of the lowest paths, and a lower one may exist. Moves between sites and conformers are taken to be faster than the step. One calculator jumped between all these structures, which is the likely cause of any warning on its trajectory's energy.", "known_errors": ["Against 15 barriers of small molecules on Ru, Rh, Ir and NiAl, derived from measurements (three are those of functionals that match molecular beams, one of them RPBE), the mean absolute error was 0.41 eV (46% of the mean size) in rev-vdW-DF2, 0.50 (55%) in r²SCAN+rVV10, 0.35 (39%) in optB88-vdW and 0.16 (18%) in RPBE. On average rev-vdW-DF2 put the 7 from the gas 0.56 eV (77%) too low, the 5 splittings on the surface 0.29 eV (31%) too low and the 3 recombinations 0.28 eV (22%) too high. In rev-vdW-DF2, 29 differences between them of over 0.2 eV (0.87 on average) were 58% off, and 86% had the right sign. So rev-vdW-DF2 missed our pass mark (0.2 eV and 25%, with differences under 50% off and 85% right in sign). RPBE met it. Trends between faces are barely tested. No measured case had a halogen, a precursor or a large ligand, or was on Mo or a silicide.", "In all 26 whole reactions that were checked against tabulated enthalpies (of metal halides, carbonyls and RuO₄), all four methods put the way from the gaseous precursor to the film too far uphill, by a mean 1.6 to 1.9 eV a molecule (47% to 57% of the mean size). Their spread doesn't show this error, and how it's shared among the steps is unknown.", "A random 162 steps were searched again on PET-MAD alone, about three times as hard and from another seed. In rev-vdW-DF2 its top was over 0.1 eV lower (about 14% of a typical barrier) in 24, and that much higher in 11. Only 10 of the lower ones were converged saddles that lead to the products, and those were at most 0.5 eV lower.", "As a test of the program alone, VASP made r²SCAN+rVV10 single points on the same structures for 1099 steps of smaller fragments without spin. Its barriers differed from our DFT code's by a mean 0.004 eV (0.6% of their mean size), and by at most 0.03."], "outcome": "The top is a saddle that was converged on DFT's forces, with a negative curvature along its mode. DFT relaxations from its two sides gave the structures before and after it. Those could stop at 0.05 eV/Å, so either may be a shelf and no true minimum.", "top_above_the_reactants_eV": {"rev-vdW-DF2": 0.34, "r²SCAN+rVV10": 0.4, "optB88-vdW": 0.32, "RPBE": 0.23, "range": "0.17 eV, 53% of their mean size (0.08 eV without RPBE)"}, "reaction_energy_eV": {"rev-vdW-DF2": 0.11, "r²SCAN+rVV10": 0.11, "optB88-vdW": 0.09, "RPBE": 0.06, "range": "0.05 eV, of values near zero (0.02 eV without RPBE)", "signs": "agree"}, "rates": {"about": "By transition-state theory, at kT/h over the highest in free energy of the top and the two sides, with no tunnelling, diffusion or count of equivalent paths. Where two fragments meet, a constant is per site, and is to be multiplied by both coverages. The adsorbate's atoms vibrate harmonically on a rigid slab, with imaginary modes and those under 50 cm⁻¹ raised to that, which understates the entropy of what is loosely bound.", "°C": [200, 300, 400], "forward": {"rev-vdW-DF2_zero_point_change_to_the_top_eV": -0.06, "rev-vdW-DF2_prefactor_over_the_top_at_300_°C_per_s": "2.6e+13", "log10_rate_constant_per_s": {"rev-vdW-DF2": [10.4, 11.0, 11.4], "r²SCAN+rVV10": [9.7, 10.4, 10.9], "optB88-vdW": [10.5, 11.1, 11.5], "RPBE": [11.6, 11.9, 12.2], "range": [1.9, 1.5, 1.3], "range_without_RPBE": [0.8, 0.7, 0.6]}}, "backward": {"rev-vdW-DF2_zero_point_change_to_the_top_eV": -0.04, "rev-vdW-DF2_prefactor_over_the_top_at_300_°C_per_s": "1.0e+13", "log10_rate_constant_per_s": {"rev-vdW-DF2": [10.9, 11.3, 11.6], "r²SCAN+rVV10": [10.3, 10.8, 11.2], "optB88-vdW": [10.9, 11.3, 11.6], "RPBE": [11.6, 11.9, 12.1], "range": [1.3, 1.1, 0.9], "range_without_RPBE": [0.6, 0.5, 0.4]}}}, "in_rev-vdW-DF2": {"apart": {"MoO(OH)I2*": "Mo to 7 Mo; I to 3 Mo (×2); O to 1 Mo; O to 2 Mo", "MoOI2*": "Mo to 7 Mo; I to 3 Mo (×2); O to 2 Mo", "OH*": "O to 2 Mo"}, "along_the_path": {"before": {"eV_against_the_top_on_the_structures_mesh": -0.33, "parting_Mo1–O4_Å": 2.18, "bonded": "Mo to 7 Mo; I to 3 Mo (×2); O to 1 Mo; O to 2 Mo"}, "top": {"eV_against_the_top_on_the_structures_mesh": 0.0, "parting_Mo1–O4_Å": 3.04, "bonded": "Mo to 7 Mo; I to 3 Mo (×2); O to 1 Mo; O to 2 Mo"}, "after": {"eV_against_the_top_on_the_structures_mesh": -0.07, "parting_Mo1–O4_Å": 3.55, "bonded": "Mo to 7 Mo; I to 3 Mo (×2); O to 1 Mo; O to 2 Mo"}}, "at_the_top": {"bonds_to_the_slab_Å": {"Mo1–Mo(s)": [2.49, 2.69, 2.79, 2.9, 2.98, 2.99, 3.12], "I2–Mo(s)": [2.85, 2.87, 3.28], "I3–Mo(s)": [2.84, 2.97, 3.07], "O4–Mo(s)": [1.93], "O6–Mo(s)": [2.03, 2.14]}, "own_bonds_Å": {"Mo1–I2": 2.93, "Mo1–I3": 3.28, "O4–H5": 0.97, "Mo1–O6": 1.99}, "bader_charge_e": -1.92, "bader_charges_e": {"Mo1": 0.55, "I2": -0.4, "I3": -0.43, "O4": -1.12, "H5": 0.56, "O6": -1.07}, "work_function_eV": {"clean": 4.27, "with_it": 4.13}, "d_band_centre_of_the_bonded_atoms_when_clean_eV": -0.15, "largest_move_of_a_slab_atom_Å": 0.28, "wavenumbers_cm-1": "95i 29 53 59 71 94 110 111 118 143 182 192 288 396 415 499 562 3684", "structure_Å": "Mo1 0.00 0.00 0.95; I2 -2.69 -0.27 2.08; I3 0.42 -3.05 2.08; O4 -0.71 2.70 2.15; H5 -0.14 3.31 2.66; O6 1.80 0.78 1.26; Mo(s) 0.05 -0.07 -1.54; Mo(s) 0.91 -2.51 -0.66; Mo(s) 1.75 1.88 -0.59; Mo(s) -2.46 0.43 -0.68; Mo(s) -1.63 -2.12 0.15; Mo(s) 2.70 -0.58 0.05; Mo(s) -0.82 2.46 0.25; Mo(s) -4.97 0.90 0.04; Mo(s) 1.74 -4.96 0.05"}}, "doubts": ["Some of these results are doubtful; see the notes after them."], "notes_on_the_results": {"doubts": ["MoOI2* is 0.10 eV higher in rev-vdW-DF2 in the lowest pose found with no bond past the usual limit."]}, "run_times": ["a search for a fragment's poses with the learned potential PET-MAD (90 atoms): 670 s on 16 vCPUs (AMD EPYC).", "a search for a step's saddles with the learned potential PET-MAD, 2 runs (90 atoms): 617 to 794 s each on 16 vCPUs (AMD EPYC, Intel Xeon).", "rev-vdW-DF2 search for a saddle and its ends in our DFT code, with the learned potential PET-MAD choosing the steps, 2 runs (90 atoms): 2,233 to 3,224 s each on 16 vCPUs (AMD EPYC).", "rev-vdW-DF2 relaxation of a slab in our DFT code (84 atoms): 71 s on 16 vCPUs (Intel Xeon).", "rev-vdW-DF2 single point on a slab in our DFT code, with a search for lower electronic states, 3 runs (84 to 90 atoms): 55 to 1,380 s each on 16 vCPUs (AMD EPYC, Intel Xeon).", "r²SCAN+rVV10 single point on a slab in our DFT code, with a search for lower electronic states, 2 runs (84 to 90 atoms): 183 to 326 s each on 16 vCPUs (AMD EPYC, Intel Xeon).", "optB88-vdW single point on a slab in our DFT code, with a search for lower electronic states, 2 runs (84 to 90 atoms): 81 to 167 s each on 16 vCPUs (Intel Xeon).", "RPBE single point on a slab in our DFT code, with a search for lower electronic states, 2 runs (84 to 90 atoms): 66 to 168 s each on 16 vCPUs (AMD EPYC, Intel Xeon).", "searches for saddles and their ends with a learned potential, and not DFT (90 atoms): 32 s on one shared H100.", "rev-vdW-DF2 force constants of an adsorbate by finite differences in our DFT code (90 atoms): 1,789 s on 16 vCPUs (Intel Xeon)."]}